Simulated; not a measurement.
{"formula": "Li4CuTeO6", "space_group": "C2", "property": "Bader charges", "method": {"name": "r²SCAN+U (U = 3 eV on Cu), with Bader's analysis of the density", "program": "our DFT code", "known_error": "In our tests on over 100 crystals, our DFT code's and VASP's mean charges of an element differed by 0.01 e in the median, and by about 0.3 e at most, in perchlorates, where our DFT code's match a calculation with all the electrons."}, "notes": ["Sites are numbered by element in the order of the structure's list, and are given only where an element's atoms differ by 0.05 e or more.", "A Bader charge is not an oxidation state: in a salt it's usually smaller, and in an alloy it also counts how the atoms share the space.", "Our own script averages the atoms' charges, and gives any maximum of the density on a bond between two like atoms of a non-metal or metalloid to those atoms.", "The values leave out spin–orbit coupling.", "The remaining notes are on the crystal's structure and ground state.", "In our tests on ten oxides and oxychlorides of divalent Cu, the gap in r²SCAN with a U missed measured ones by 0.4 eV on average, and was from 1.0 too narrow to 0.4 too wide.", "r²SCAN+U can choose the wrong magnetic order, or give one to a crystal that really has none."], "structure": {"cell": {"a": 5.348, "b": 8.689, "c": 5.242, "beta": 113.7}, "sites": [["Li", "2a", 0, 0, 0], ["Li", "2a", 0, 0.3232, 0], ["Li", "2a", 0, 0.6511, 0], ["Li", "2b", 0, 0.4859, 0.5], ["Cu", "2b", 0, 0.155, 0.5], ["Te", "2b", 0, 0.8174, 0.5], ["O", "4c", 0.2214, 0.981, 0.7369], ["O", "4c", 0.2262, 0.6674, 0.7533], ["O", "4c", 0.2314, 0.8174, 0.2931]], "relaxed_in": "r²SCAN+U (U = 3 eV on Cu)", "starting_structure": "a calculated one from the Open Quantum Materials Database"}, "values": {"mean_charges_e": {"Li": 0.9, "Cu": 1.19, "Te": 3.39, "O": -1.37}, "charges_of_unlike_sites_e": {"O1": -1.35, "O2": -1.4, "O3": -1.34}, "mean_basin_volumes_Å3": {"Li": 3.0, "Cu": 9.0, "Te": 8.3, "O": 13.7}}, "ground_state": {"method": "r²SCAN+U", "program": "our DFT code", "energy_above_hull_meV_per_atom": 0, "magnetic_order": "antiferromagnetic"}, "run_times": {"this_property": ["Our DFT code, r²SCAN+U single point with Bader charges (24 atoms, 196 k-points, spin-polarised): 47 s on 16 vCPUs (Intel Xeon)."]}}